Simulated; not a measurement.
{"formula": "CaPt2GaSn", "space_group": "P4/nmm", "property": "electric field gradients and quadrupole couplings", "method": {"name": "r²SCAN", "program": "dft", "known_error": "These runs use's own PAW data, which differ from the ground state's."}, "notes": ["The gradients are for atoms at rest. Vzz is the tensor's principal value of largest size. A coupling is the size of eQVzz/h, for the isotope's tabulated quadrupole moment Q (Stone, IAEA, INDC(NDS)-0833, 2021). A site's number counts its element's sites in the structure's order.", "Spin–orbit coupling is left out, which can move the gradients at and beside Pt and Sn. In our tests it moved some heavy elements' by next to nothing, and Bi's in Bi₂Se₃ by over half."], "caution": "Some of these results are doubtful; see the notes after them.", "values": {"sites": {"Ca": {"Vzz_1e21_V_per_m2": 1.27, "asymmetry": 0.0, "isotope": "43Ca", "quadrupole_coupling_size_MHz": 1.26, "highest_NQR_line_MHz": 0.269}, "Pt1": {"Vzz_1e21_V_per_m2": 1.33, "asymmetry": 0.0, "Vzz_axis": "along c"}, "Pt2": {"Vzz_1e21_V_per_m2": -4.69, "asymmetry": 0.0, "Vzz_axis": "along c (towards a neighbouring Sn)"}, "Ga": {"Vzz_1e21_V_per_m2": -1.93, "asymmetry": 0.0, "isotope": "69Ga", "quadrupole_coupling_size_MHz": 7.98, "highest_NQR_line_MHz": 3.99}, "Sn": {"Vzz_1e21_V_per_m2": -7.06, "asymmetry": 0.0}}}, "structure": {"origin_choice": 2, "cell": {"a": 4.313, "c": 11.004}, "sites": [["Ca", "2c", 0.25, 0.25, 0.2668], ["Pt", "2a", 0.75, 0.25, 0], ["Pt", "2c", 0.25, 0.25, 0.6213], ["Ga", "2b", 0.75, 0.25, 0.5], ["Sn", "2c", 0.25, 0.25, 0.8593]], "relaxed_in": "r²SCAN", "starting_structure": "a calculated one from the Open Quantum Materials Database"}, "ground_state": {"method": "r²SCAN", "program": "dft", "energy_above_hull_meV_per_atom": 56, "magnetic_order": "none"}, "notes_on_the_results": {"notes": ["At Pt1, a coarser mesh of k-points changes the gradient by 8%.", "At Pt2, a coarser mesh of k-points changes the gradient by 6%.", "By Löwdin's projections in the DFT code, Pt1's d orbitals hold 9.09 electrons, and dxy + dx²−y² − (dxz + dyz)/2 − dz² is −0.03, with z along the axis of Vzz; Pt2's d orbitals hold 9.07 electrons, and dxy + dx²−y² − (dxz + dyz)/2 − dz² is 0.00, with z along the axis of Vzz. These counts move charge from anions to cations, so they compare only between sites with like neighbours, and to about 0.03 electron. A positive imbalance makes Vzz more positive, but uneven p orbitals, which aren't counted, often outweigh it.", "The gradient at Pt1 and Pt2 is what is left of large parts that cancel.", "At Ca, Ga and Sn, a coarser mesh of k-points may change the gradient by up to a quarter, or by 0.04 × 10²¹ V/m² where it is small.", "We haven't compared a gradient at Pt1 and Pt2 with measurement, so the known error doesn't cover it."]}, "run_times": {"this_property": ["r²SCAN single point with electric field gradients (10 atoms, 1,960 k-points): 44 s on 4 vCPUs (Intel Xeon).", "r²SCAN single point with electric field gradients on a coarser k-mesh as a check (10 atoms, 968 k-points): 80 s on 4 vCPUs (Intel Xeon).", "r²SCAN single point (10 atoms, 432 k-points): 26 s on 4 vCPUs (AMD EPYC).", "Together these used 10 vCPU-minutes."]}}